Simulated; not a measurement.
{"formula": "Ac2TcO5", "space_group": "I4/m", "property": "relaxed structure and formation energy", "method": {"name": "r²SCAN", "program": "dft", "known_error": "On oxides and halides in our tests, it missed measured formation enthalpies by 0.07 eV per atom and volumes by 1% on average."}, "notes": ["A learned potential took the relaxation's first steps, and DFT finished it. No distortion of lower symmetry was looked for, except any that an order of spins or orbitals brings, so the crystal may be unstable against one.", "The values with spin–orbit coupling rest on a further run, with no atom moved. All the others leave it out.", "The hull is built from a list of measured and predicted phases of these elements, in the same method. Most of those were relaxed by a learned potential and then loosely by DFT, which in a few left the potential's cell as it was.", "In our tests the cohesive energies of 22 transition metals missed by 0.4 eV per atom on average, and a compound carries its elements' errors in proportion.", "The density takes Tc's mass number as 98.", "A label such as O1 counts that element's sites, in the structure's order.", "The formation energy is relative to fcc Ac, hcp Tc and O₂ molecules.", "Our list of phases has no other structure of this formula, so none was compared.", "Technetium and actinium have no stable isotopes, so this crystal is radioactive."], "values": {"formation_energy_eV_per_atom": -2.995, "energy_above_hull_meV_per_atom": 0, "cohesive_energy_eV_per_atom": 6.43, "band_gap_eV": 0.97, "gap_is_direct": false, "least_direct_gap_eV": 1.03, "density_g_per_cm3": 8.11, "volume_Å3_per_atom": 16.18, "magnetic_order": "none", "formation_energy_with_spin_orbit_eV_per_atom": -2.991, "band_gap_with_spin_orbit_eV": 0.94, "least_direct_gap_with_spin_orbit_eV": 1.0, "dimensions_of_bonding": 3, "is_polar": false, "nearest_neighbours_Å": {"Tc–O": 1.92, "Ac–O": 2.49}, "neighbours": {"Ac": "8 O at 2.49 to 2.67 Å [AcO₈ cube]", "Tc": "4 O at 1.92 Å and 1 Tc at 2.20 Å [TcO₄, all to one side, with angles of 87 and 154°]", "O1": "4 Ac at 2.49 Å", "O2": "1 Tc at 1.92 Å and 3 Ac (1 at 2.63, 1 at 2.65 and 1 at 2.67 Å)"}, "shortest_distances_of_other_pairs_Å": {"Ac–Tc": 3.63, "Ac–Ac": 3.93}, "lowest_mixture_of_other_formulas": [{"formula": "Ac3Tc2O9", "space_group": "P-1", "share_of_atoms": 0.778, "formation_energy_eV_per_atom": -2.824, "structure_is_by_analogy": true}, {"formula": "Ac2O3", "space_group": "P-3m1", "share_of_atoms": 0.208, "formation_energy_eV_per_atom": -3.6, "structure_is_from": "the Materials Project"}, {"formula": "Tc", "share_of_atoms": 0.014}], "energy_above_that_mixture_meV_per_atom": -49}, "structure": {"cell": {"a": 9.183, "c": 6.141}, "sites": [["Ac", "8h", 0.1059, 0.3142, 0], ["Tc", "4e", 0, 0, 0.3209], ["O", "4d", 0, 0.5, 0.25], ["O", "16i", 0.0919, 0.818, 0.2495]], "relaxed_in": "r²SCAN", "before_relaxation": {"source": "a guess, made by putting other elements into another crystal's structure, and relaxing or resizing it with learned potentials", "space_group": "I4/m", "cell": {"a": 9.06, "c": 6.154}, "sites": [["Ac", "8h", 0.1108, 0.3147, 0], ["Tc", "4e", 0, 0, 0.3214], ["O", "4d", 0, 0.5, 0.25], ["O", "16i", 0.0915, 0.8152, 0.2453]]}}, "notes_on_the_results": {"notes": ["Through its 8 O, Ac shares edges with 9 Ac and 2 Tc, and corners with 2 Tc. Through its 4 O, Tc shares edges with 4 Ac, and corners with 4 Ac.", "The relaxed crystal is itself among the listed phases, one built by analogy with a form of La₂ReO₅.", "No lower state came from starting with parallel or opposed spins.", "The band gap is indirect, from a point near k = (0.5, 0.5, 0.4) to the zone-boundary point k = (1, 0, 0). The least direct gap lies at a point near k = (0.47, 0.51, 0.44). Here k is in the reciprocal axes of the conventional cell.", "At its size, the gap in r²SCAN is typically 20 to 40% too narrow, by our tests, and can be under half the real one."]}, "run_times": {"relaxation_and_ground_state": ["The learned potential PET-MAD, first guess at the structure, which DFT may not use (16 atoms): 15 s on 4 vCPUs (AMD EPYC).", "r²SCAN single point, 6 runs (16 atoms): from 12 s (45 k-points, light settings) to 74 s (45 k-points, spin-polarised, light settings) on 4 vCPUs (Intel Xeon), summing to 3.7 min.", "r²SCAN relaxation (16 atoms, 96 k-points, 10 steps): 89 s on 16 vCPUs (Intel Xeon).", "r²SCAN single point with band energies, 2 runs (16 atoms, 96 k-points): 17 s (bands at 43 k-points) and 24 s (bands at 92 k-points) on 16 vCPUs (Intel Xeon).", "r²SCAN single point with band energies (16 atoms, 96 k-points, bands at 17 k-points): 34 s on 4 vCPUs (Intel Xeon).", "r²SCAN+SOC single point with band energies (16 atoms, 45 k-points, bands at 11 k-points): 66 s on 16 vCPUs (Intel Xeon).", "Together these used 70 vCPU-minutes."]}}